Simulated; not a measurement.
{"formula": "La3Co4Si4", "space_group": "Immm", "property": "Bader charges", "method": {"name": "r²SCAN, with Bader's analysis of the density", "program": "our DFT code", "known_error": "In our tests on over 100 crystals, our DFT code's and VASP's mean charges of an element differed by 0.01 e in the median, and by about 0.3 e at most, in perchlorates, where our DFT code's match a calculation with all the electrons."}, "notes": ["Sites are numbered by element in the order of the structure's list, and are given only where an element's atoms differ by 0.05 e or more.", "A Bader charge is not an oxidation state: in a salt it's usually smaller, and in an alloy it also counts how the atoms share the space.", "Our own script averages the atoms' charges, and gives any maximum of the density on a bond between two like atoms of a non-metal or metalloid to those atoms.", "Electrons between the atoms, as in an electride, count as an atom's unless the density has a maximum there.", "The remaining notes are on the crystal's structure and ground state.", "r²SCAN puts the magnetic metals Cr, Fe and Co too low in energy beside many of their compounds, so one that has been made can seem unstable, most of all where that element is among its competing phases.", "r²SCAN can give a metal moments that are too large, or that the real one lacks, and can choose the wrong order."], "caution": "The crystal's structure or ground state is in some doubt; see the notes after the results.", "values": {"mean_charges_e": {"La": 1.47, "Co": -0.56, "Si": -0.54}, "charges_of_unlike_sites_e": {"Co1": -0.49, "Co2": -0.64, "Si1": -0.79, "Si2": -0.3}, "mean_basin_volumes_Å3": {"La": 20.9, "Co": 16.0, "Si": 18.7}}, "structure": {"cell": {"a": 4.097, "b": 4.202, "c": 23.415}, "sites": [["La", "2a", 0, 0, 0], ["La", "4j", 0.5, 0, 0.1508], ["Co", "4i", 0, 0, 0.2486], ["Co", "4j", 0.5, 0, 0.399], ["Si", "4i", 0, 0, 0.4475], ["Si", "4j", 0.5, 0, 0.2961]], "relaxed_in": "r²SCAN", "starting_structure": "a calculated one from the Alexandria database"}, "ground_state": {"method": "r²SCAN", "program": "our DFT code", "energy_above_hull_meV_per_atom": 103, "magnetic_order": "antiferromagnetic"}, "notes_on_the_results": {"notes": ["The remaining notes are on the crystal's structure and ground state.", "Another structure of this formula, one from Alexandria in space group I-43m, lies 58 meV per atom below the crystal."]}, "run_times": {"this_property": ["Our DFT code, r²SCAN single point with Bader charges (22 atoms, 240 k-points, spin-polarised): 92 s on 16 vCPUs (Intel Xeon)."]}}